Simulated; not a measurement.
{"series": "Knocking O off a rearranged form of bare monoclinic HfO₂(001), from atom 92", "what_changes": "the kick's angle from the normal, at one azimuth", "about": "These values are gathered from the members' own records, and the series may have further members that aren't given here. A pair of members is compared in the methods that have both. The methods disagree on it if two put it in opposite orders, each by more than any stated margin, and it's otherwise too close to tell if one is within that margin. Signs are counted likewise. A percentage is null where the mean size is within the margin. Agreement between methods doesn't show that they're right.", "quantities": [{"quantity": "the least kick that takes it off, in eV", "methods_and_checks": ["Molecular dynamics in r²SCAN in VASP, on few k-points, with each threshold found to within 3%. Where surfaces are compared, each has one site, chosen for its few bonds to the host, and beside a foreign atom if any is. It needn't be the easiest site. A group's atoms all get the same velocity, and the threshold for a recoil of just one of them could be quite different. A sample was searched again in other functionals. Three thresholds in r²SCAN were checked against electron-beam damage. A threshold's largest part is the energy to free an atom, which was checked by 24 elements' cohesive energies, without zero-point or spin–orbit terms. In r²SCAN those are a mean of 0.36 eV (6%) off, and the differences between elements 0.51 eV (25%), of which 94% have the right sign. The three thresholds meet the marks that were set beforehand, and those differences miss theirs, of 20%. Neither check has a surface of this sort, so it's unchecked."], "members": [{"member": "0°", "r²SCAN": 10.2}, {"member": "25°", "r²SCAN": 10.5}, {"member": "50°", "note": "After a weaker kick it comes back while moving fast sideways, and might then bounce off. Its own record lists doubts.", "r²SCAN": 14.1}]}, {"quantity": "the frozen removal energy, in eV", "methods_and_checks": ["In VASP, on few k-points. The energy to take the kicked atoms far away with every atom frozen, theirs and the slab's, as single points on the r²SCAN structure. The slab and the free atoms are each neutral, and each the lowest that a few starting spins led to. The other methods start from r²SCAN's electronic states, and only rVV10 has long-range dispersion. Nothing relaxes, so it's more than a desorption energy. It can't be measured."], "members": [{"member": "0°", "r²SCAN": 9.71, "r²SCAN+rVV10": 9.76, "PBEsol": 10.01, "RPBE": 9.1, "HSE06": 9.38}, {"member": "25°", "r²SCAN": 9.71, "r²SCAN+rVV10": 9.76, "PBEsol": 10.01, "RPBE": 9.1, "HSE06": 9.38}, {"member": "50°", "note": "Its own record lists doubts.", "r²SCAN": 9.71, "r²SCAN+rVV10": 9.76, "PBEsol": 10.01, "RPBE": 9.1, "HSE06": 9.38}], "agreement": {"margin": 0.1, "all methods": {"on_each_member's_sign": {"agree": 3, "disagree": 0}, "on_each_pair's_order": {"agree": 0, "disagree": 0, "too_close_to_tell": 3}}, "r²SCAN+rVV10 against r²SCAN": {"on_each_member's_sign": {"agree": 3, "disagree": 0}, "on_each_pair's_order": {"agree": 0, "disagree": 0, "too_close_to_tell": 3}, "mean_difference": 0.05, "mean_absolute_difference_as_percent_of_the_mean_size": 0.5, "mean_absolute_difference_in_changes_between_members_as_percent_of_their_mean_size": null}, "PBEsol against r²SCAN": {"on_each_member's_sign": {"agree": 3, "disagree": 0}, "on_each_pair's_order": {"agree": 0, "disagree": 0, "too_close_to_tell": 3}, "mean_difference": 0.3, "mean_absolute_difference_as_percent_of_the_mean_size": 3.1, "mean_absolute_difference_in_changes_between_members_as_percent_of_their_mean_size": null}, "RPBE against r²SCAN": {"on_each_member's_sign": {"agree": 3, "disagree": 0}, "on_each_pair's_order": {"agree": 0, "disagree": 0, "too_close_to_tell": 3}, "mean_difference": -0.61, "mean_absolute_difference_as_percent_of_the_mean_size": 6.3, "mean_absolute_difference_in_changes_between_members_as_percent_of_their_mean_size": null}, "HSE06 against r²SCAN": {"on_each_member's_sign": {"agree": 3, "disagree": 0}, "on_each_pair's_order": {"agree": 0, "disagree": 0, "too_close_to_tell": 3}, "mean_difference": -0.33, "mean_absolute_difference_as_percent_of_the_mean_size": 3.4, "mean_absolute_difference_in_changes_between_members_as_percent_of_their_mean_size": null}}}]}